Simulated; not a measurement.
{"formula": "SbF3", "space_group": "Imm2", "property": "refractive index and optical absorption", "method": {"name": "r²SCAN+rVV10 by independent particles, moved to HSE06's gap, without excitons, local fields, phonons or spin–orbit coupling", "program": "dft", "known_error": "In our tests on 54 crystals with direct gaps over 1.2 eV, it missed the refractive index measured below the gap by 3% on average, while Abbe numbers were about a quarter too high, and absorption near the edge was often only half the measured."}, "notes": ["Local fields would lower the index and the absorption most for light polarised perpendicular to its chains. If p, d or f levels of Sb form a band edge, spin–orbit coupling mixes them, which can shrink the spread between polarisations.", "The onsets rest on HSE06's gap, which is too narrow in such halides, and leave out excitons, which lower a real edge and so take back part of that error. In our tests on five, that gap lay from 1.5 eV under the measured edge of absorption to 0.3 above it.", "Coordinates of k are in the reciprocal axes of the conventional cell.", "The remaining notes are on the crystal's structure and ground state.", "The gap of a halide in r²SCAN+rVV10 is typically 25 to 35% too narrow, by our tests."], "values": {"refractive_index_at_long_wavelengths": 1.69, "electronic_permittivity": 2.84, "refractive_index_at_589_nm": 1.71, "refractive_index_at_589_nm_by_polarisation": {"along a": 1.76, "along b": 1.73, "along c": 1.64}, "birefringence_at_long_wavelengths": 0.108, "birefringence_at_589_nm": 0.118, "abbe_number": 40, "onset_of_direct_absorption_at_1_per_μm_eV": 6.74, "onset_above_band_gap_eV": 0.11, "onset_of_direct_absorption_at_10_per_μm_eV": 6.94, "direct_absorption_at_589_nm_per_μm": 0, "efficiency_of_an_ideal_solar_cell_0.5_μm_thick_by_direct_absorption_percent": 0.0}, "measured": ["Measured on SbF3 (Ama2): refractive index 1.62 (at 589 nm, middle principal value).", "Measured on SbF3 (Ama2): refractive index 1.615 (powder, at 589 nm, middle principal value, grain immersion in white light).", "Measured on SbF3 (Ama2): refractive index 1.574 (at 589 nm, least principal value).", "Measured on SbF3 (Ama2): refractive index 1.629 (powder, at 589 nm, greatest principal value, grain immersion in white light)."], "structure": {"cell": {"a": 3.994, "b": 6.604, "c": 4.648}, "sites": [["Sb", "2a", 0, 0, 0], ["F", "2b", 0, 0.5, 0.3381], ["F", "4d", 0, 0.219, 0.7204]], "relaxed_in": "r²SCAN+rVV10", "starting_structure": "a calculated one from the Alexandria database"}, "ground_state": {"method": "r²SCAN+rVV10", "program": "dft", "energy_above_hull_meV_per_atom": 7, "magnetic_order": "none"}, "notes_on_the_results": {"notes": ["Every transition is moved up by 0.90 eV, which makes the least direct gap 6.74 eV, as in HSE06. The band gap in HSE06 is 6.63 eV, and without phonons nothing is absorbed between the two.", "The transition across r²SCAN+rVV10's least direct gap, at the zone-boundary point k = (0, 1, 0), is allowed: its Kane energy 2|p|²/m is 2.72 eV, as a mean over polarisations (0.00 along a, 8.2 along b and 0.00 along c).", "Some polarisation reaches 1 per μm at 6.74 eV, and at 6.93 eV all of them do, a spread of 0.19 eV. By axis, it is first reached at 6.93 eV along a, 6.74 eV along b and 6.92 eV along c.", "Up to 14 eV, the mean ε₂, smoothed by 0.1 eV, has peaks of 6.9 at 7.3 eV, 4.4 at 8.1 eV and 6.3 at 9.4 eV.", "Spin–orbit coupling, which is left out, narrows the band gap by 0.10 eV, but hardly changes the least direct one.", "The remaining notes are on the crystal's structure and ground state.", "The crystal lies 7 meV per atom above another structure of this formula, a measured one (COD 1527327) in space group Ama2."]}, "run_times": {"this_property": ["HSE06 single point with band energies (4 atoms, 75 k-points, bands at 7 k-points): 5 s on 16 vCPUs (Intel Xeon).", "r²SCAN+rVV10 single point with independent-particle optics (4 atoms, 288 k-points, 144-point k-mesh for the optics, 33 bands, k·p interpolation between the k-points): 20 s on 4 vCPUs (Intel Xeon).", "r²SCAN+rVV10 single point with independent-particle optics (4 atoms, 288 k-points, 1 k-point for the optics, 10 empty bands): 12 s on 4 vCPUs (Intel Xeon).", "Together these used 3.5 vCPU-minutes."]}}